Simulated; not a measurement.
{"material": "amorphous SiO₂/largely crystalline HfO₂ with an oxide layer of 75% Gd and 25% Th", "family": "dipole layers between amorphous silica and largely crystalline hafnia", "design": {"dopant": "Gd", "codopant": "Th", "share": 25}, "added_cations_1e14_per_cm2": {"Gd": 5.44, "Th": 1.81}, "method": "Learned potentials made this structure. NEP89 quenched the two films, and PET-MAD relaxed them, and then, with every mass set to 25 u, melted the middle of the stack at 5000 K, held it at 3200 K for 4.5 ps, cooled it to 1400 K in 9 ps and then to 100 K, and relaxed it. r²SCAN in VASP at 420 eV (PAW, Γ point, dipole correction) then relaxed it for up to 12 steps, towards 0.12 eV/Å. Atoms tagged 0 stayed where the potentials put them, and those tagged 2 moved as one body. A threshold shift is the vacuum step of a blank, which is the same stack with a layer of HfO₂, less this stack's. The learned potential is poor for open 4f shells, so it melted Y in place of Gd, and only the DFT relaxation tells the two apart. There Gd is trivalent, with its 4f electrons held in the core, so their levels are left out of the gap. Our DFT code has no PAW file of Eu, Gd or Yb with 4f in the core, so VASP calculated these cells. The undoped ones are our DFT code's.", "check_against_measurements": "This method missed its check: for six elements, differences between mean shifts were 0.32 V off, where 0.25 was allowed and predicting no change gives 0.44. That supports a large change's direction, and not its size. The other quantities are unchecked. Measured with Gd alone, in other stacks: about −0.35 V from a cap of unknown dose, though +0.11 V without the gate's silicon overlayer (Caraveo-Frescas et al., Applied Physics Letters, 2012). No measured shift was compared for Th.", "limits": "There is no silicon channel, gate metal or fixed charge, and the layer was put at the interface by hand. The potentials have no explicit long-range electrostatics. PET-MAD's energies favour large dipoles more than r²SCAN's do, so it probably exaggerates differences between layers. The slab's free faces can set its gap. The melt's height is fixed by an assumed volume for each oxide, which the added thickness mostly repeats.", "note": "This is one small glass. Its step scatters from glass to glass by 0.6 to 1.2 V, depending on the layer, so only the mean of many is a prediction. A state's shares are of its weight inside VASP's PAW spheres, and another division would give other shares.", "zero_of_the_shifts": "The blank only adds HfO₂ to HfO₂, which should shift nothing, yet its vacuum step lies 0.26 ± 0.05 V from that of the stack with no layer, for an unknown cause. So the zero of these shifts is unsure by about that much, and those from the blank were mostly more negative than the measured ones.", "threshold_shift_of_all_cells_V": {"mean": -0.355, "standard_error": 0.073, "cells": 128, "mean_from_the_stack_with_no_layer": -0.09}, "r2SCAN": {"vacuum_step_hafnia_less_silica_eV": -0.929, "slab_gap_eV": 4.299, "highest_filled_state_shares": {"Si": 0.0, "O": 0.88, "Hf": 0.04, "Gd": 0.08, "Th": 0.01}, "lowest_empty_state_shares": {"Si": 0.0, "O": 0.13, "Hf": 0.86, "Gd": 0.0, "Th": 0.0}, "threshold_shift_V": -0.903, "largest_force_left_eV_per_angstrom": 0.132, "dopants": {"Gd": {"effective_coordination_number": 5.88, "oxygen_bond_angstrom": 2.287, "share_of_its_oxygens_on_Si": 0.41, "share_of_its_oxygens_on_Hf": 0.72}, "Th": {"effective_coordination_number": 5.53, "oxygen_bond_angstrom": 2.309, "share_of_its_oxygens_on_Si": 0.46, "share_of_its_oxygens_on_Hf": 0.54}}, "Si_O_Si_bridges": 40, "oxygens_on_one_Si": 16, "O_O_bonds": 0}, "structure_from_the_learned_potentials": {"cell_angstrom": [10.5, 10.5, 30.0], "elements": "Si O O O O Si O Si O O O O O O O O Si O O O O Si Si O Si Si Si Si O O O O O O O O O Si O O O Si Si O O O Si O Si Si Si Si O O Si O O O O O O O Si Si O O Si Si O Si O O Hf O O O Hf O O Hf O Hf Hf Hf O O O Hf Hf Hf O O O O O O O O O O O Hf O Hf Hf O O O Hf Hf O Hf O Hf O O O O O Hf Hf O O O O O Hf O O O O Hf Hf O Hf O O O O O O O Hf Hf O O O O Gd O O Gd O O Gd O O Gd O Th Th O Gd O Gd", "tags": "111110011001101000000000011101110111111111001001100110110110101100000001212111111121211212121212122122221121111111212222212221112212211122221222111111111111111111111", "positions_angstrom": [[1.113, 9.095, 13.594], [6.498, 2.538, 13.72], [5.151, 8.851, 14.926], [1.423, 7.8, 14.525], [4.125, 10.364, 10.804], [8.188, 0.898, 7.119], [1.486, 5.811, 5.471], [2.662, 10.496, 11.455], [2.711, 6.166, 12.499], [5.612, 6.841, 7.467], [10.018, 4.666, 8.73], [8.446, 3.104, 11.883], [0.275, 5.333, 15.675], [2.063, 1.444, 8.091], [8.789, 9.041, 10.628], [3.98, 1.221, 6.142], [5.26, 0.381, 6.713], [0.76, 6.857, 7.786], [5.217, 0.581, 8.313], [10.128, 4.132, 6.223], [8.543, 2.496, 7.446], [6.962, 6.324, 8.266], [1.515, 7.2, 6.38], [6.756, 0.891, 6.307], [4.861, 9.972, 9.421], [2.75, 5.329, 11.11], [9.666, 2.038, 11.403], [9.798, 0.61, 17.143], [9.312, 0.175, 6.145], [2.64, 1.326, 12.331], [4.196, 5.514, 10.41], [7.693, 9.238, 13.108], [3.102, 7.544, 6.593], [10.297, 8.858, 12.709], [6.014, 3.044, 16.378], [2.44, 9.226, 12.484], [6.267, 9.432, 10.02], [1.961, 2.786, 12.523], [1.622, 10.366, 10.254], [10.322, 1.632, 9.851], [6.627, 5.544, 9.625], [5.932, 2.029, 15.148], [1.259, 4.335, 6.184], [4.125, 8.691, 8.728], [1.585, 5.742, 10.058], [7.865, 5.227, 7.4], [2.407, 1.551, 6.46], [7.622, 4.889, 14.041], [7.634, 5.754, 15.48], [0.943, 5.465, 8.607], [9.067, 4.085, 7.479], [7.743, 9.15, 9.424], [4.379, 1.397, 15.284], [0.387, 9.993, 8.01], [8.928, 9.558, 12.159], [1.123, 10.472, 14.372], [1.448, 0.438, 5.764], [9.182, 0.66, 12.048], [6.698, 0.65, 15.609], [7.754, 7.709, 8.698], [0.393, 2.688, 12.212], [8.077, 10.421, 8.465], [7.268, 3.723, 12.899], [5.729, 5.567, 10.957], [0.643, 8.482, 5.827], [5.111, 9.277, 6.388], [0.287, 9.986, 6.386], [4.492, 8.036, 7.271], [2.027, 2.975, 5.726], [0.948, 0.635, 9.011], [1.867, 4.512, 7.687], [2.629, 3.752, 11.436], [8.599, 9.702, 22.991], [1.229, 7.991, 18.663], [4.718, 9.695, 24.477], [0.899, 0.282, 17.193], [10.088, 0.828, 20.445], [6.204, 2.81, 20.241], [3.662, 4.526, 18.781], [2.432, 6.236, 19.005], [1.253, 1.544, 19.615], [4.946, 8.041, 20.43], [0.764, 0.941, 24.088], [2.523, 2.823, 18.751], [7.484, 0.953, 22.708], [9.471, 2.188, 16.799], [8.84, 6.157, 20.68], [6.016, 0.948, 24.101], [4.51, 7.548, 16.57], [3.356, 6.186, 22.997], [3.74, 1.201, 18.274], [1.91, 9.688, 24.515], [8.987, 8.116, 18.623], [4.719, 6.19, 24.479], [3.83, 6.21, 20.83], [1.911, 6.186, 24.516], [10.073, 6.044, 18.037], [7.164, 6.202, 24.529], [1.914, 2.687, 24.515], [0.982, 6.283, 20.573], [4.769, 4.446, 22.514], [0.767, 7.939, 24.092], [4.765, 0.943, 22.516], [0.766, 4.438, 24.091], [4.965, 4.363, 20.345], [3.509, 9.411, 16.901], [4.722, 2.698, 24.47], [6.297, 6.474, 16.112], [10.303, 4.132, 17.176], [10.3, 7.962, 20.283], [3.55, 2.805, 20.747], [5.106, 0.153, 16.928], [9.319, 2.683, 20.935], [10.15, 4.563, 20.438], [10.012, 0.953, 22.504], [3.594, 9.612, 20.709], [10.016, 7.947, 22.508], [4.769, 7.938, 22.519], [9.969, 9.702, 24.462], [6.015, 4.448, 24.103], [8.602, 6.202, 22.997], [4.052, 6.541, 14.801], [7.487, 7.95, 22.711], [7.164, 2.699, 24.523], [7.161, 9.7, 24.521], [8.774, 9.643, 20.838], [7.982, 6.112, 18.695], [6.704, 7.514, 19.543], [2.238, 0.938, 22.7], [9.97, 6.196, 24.47], [2.538, 6.455, 16.905], [8.6, 2.703, 22.993], [3.355, 9.689, 22.998], [0.789, 9.665, 20.54], [7.461, 9.48, 19.073], [6.355, 4.984, 18.977], [10.013, 4.45, 22.508], [2.242, 7.937, 22.707], [7.486, 4.455, 22.713], [2.238, 4.438, 22.702], [6.388, 0.758, 18.449], [9.972, 2.698, 24.464], [6.017, 7.946, 24.106], [3.354, 2.69, 22.993], [8.914, 4.12, 18.913], [2.183, 3.25, 14.048], [6.209, 8.957, 17.335], [4.015, 7.563, 18.687], [7.417, 9.052, 15.214], [9.084, 0.49, 18.657], [8.634, 7.09, 15.404], [7.198, 2.938, 18.163], [6.154, 9.691, 20.558], [6.154, 4.313, 11.878], [2.186, 1.404, 15.518], [1.691, 3.076, 16.889], [1.075, 4.276, 19.011], [5.029, 1.024, 20.312], [8.187, 4.823, 16.71], [4.396, 7.85, 13.128], [0.122, 7.631, 16.576], [5.854, 6.89, 11.87], [2.257, 9.943, 18.865], [9.194, 9.833, 16.317], [2.186, 5.463, 14.72]]}, "structure_after_r2SCAN": {"cell_angstrom": [10.5, 10.5, 30.0], "elements": "Si O O O O Si O Si O O O O O O O O Si O O O O Si Si O Si Si Si Si O O O O O O O O O Si O O O Si Si O O O Si O Si Si Si Si O O Si O O O O O O O Si Si O O Si Si O Si O O Hf O O O Hf O O Hf O Hf Hf Hf O O O Hf Hf Hf O O O O O O O O O O O Hf O Hf Hf O O O Hf Hf O Hf O Hf O O O O O Hf Hf O O O O O Hf O O O O Hf Hf O Hf O O O O O O O Hf Hf O O O O Gd O O Gd O O Gd O O Gd O Th Th O Gd O Gd", "tags": "111110011001101000000000011101110111111111001001100110110110101100000001212111111121211212121212122122221121111111212222212221112212211122221222111111111111111111111", "positions_angstrom": [[1.224, 8.869, 13.483], [6.68, 2.238, 13.487], [5.511, 8.655, 14.867], [1.662, 7.61, 14.406], [4.153, 10.357, 10.801], [8.188, 0.898, 7.119], [1.486, 5.811, 5.471], [2.671, 10.387, 11.411], [2.957, 6.084, 12.376], [5.612, 6.841, 7.467], [10.018, 4.666, 8.73], [8.489, 2.913, 11.656], [0.654, 5.032, 15.574], [2.063, 1.444, 8.091], [8.915, 9.035, 10.511], [3.98, 1.221, 6.142], [5.26, 0.381, 6.713], [0.76, 6.857, 7.786], [5.217, 0.581, 8.313], [10.128, 4.132, 6.223], [8.543, 2.496, 7.446], [6.962, 6.324, 8.266], [1.515, 7.2, 6.38], [6.756, 0.891, 6.307], [4.861, 9.972, 9.421], [2.852, 5.222, 11.017], [9.754, 1.901, 11.382], [10.199, 0.234, 16.946], [9.312, 0.175, 6.145], [2.638, 1.188, 12.321], [4.283, 5.269, 10.26], [7.77, 9.037, 12.917], [3.102, 7.544, 6.593], [10.37, 8.596, 12.648], [6.302, 2.732, 16.147], [2.507, 9.057, 12.351], [6.284, 9.43, 10.011], [2.01, 2.676, 12.468], [1.643, 10.319, 10.21], [10.346, 1.588, 9.827], [6.712, 5.455, 9.581], [6.236, 1.691, 14.94], [1.259, 4.335, 6.184], [4.125, 8.691, 8.728], [1.651, 5.71, 10.033], [7.865, 5.227, 7.4], [2.407, 1.551, 6.46], [7.888, 4.571, 13.881], [7.99, 5.4, 15.32], [0.943, 5.465, 8.607], [9.067, 4.085, 7.479], [7.764, 9.147, 9.411], [4.715, 0.989, 15.038], [0.387, 9.993, 8.01], [9.064, 9.41, 12.074], [1.204, 10.261, 14.229], [1.448, 0.438, 5.764], [9.416, 0.502, 12.094], [7.083, 0.361, 15.406], [7.754, 7.709, 8.698], [0.432, 2.625, 12.211], [8.077, 10.421, 8.465], [7.38, 3.496, 12.734], [5.783, 5.398, 10.881], [0.643, 8.482, 5.827], [5.111, 9.277, 6.388], [0.287, 9.986, 6.386], [4.492, 8.036, 7.271], [2.027, 2.975, 5.726], [0.948, 0.635, 9.011], [1.867, 4.512, 7.687], [2.634, 3.652, 11.364], [9.106, 9.255, 22.759], [1.661, 7.554, 18.477], [5.226, 9.248, 24.245], [1.288, -0.137, 16.998], [10.539, 0.402, 20.232], [6.657, 2.402, 19.998], [4.102, 4.109, 18.58], [2.887, 5.807, 18.825], [1.696, 1.121, 19.41], [5.419, 7.609, 20.222], [1.272, 0.493, 23.856], [2.956, 2.416, 18.565], [7.991, 0.506, 22.475], [9.888, 1.807, 16.577], [9.293, 5.73, 20.492], [6.523, 0.501, 23.869], [4.908, 7.192, 16.426], [3.864, 5.739, 22.764], [4.163, 0.828, 18.009], [2.417, 9.241, 24.283], [9.427, 7.712, 18.412], [5.226, 5.742, 24.246], [4.31, 5.772, 20.62], [2.418, 5.738, 24.283], [10.487, 5.623, 17.936], [7.671, 5.754, 24.297], [2.421, 2.24, 24.282], [1.438, 5.858, 20.369], [5.276, 3.998, 22.281], [1.274, 7.491, 23.86], [5.272, 0.496, 22.284], [1.273, 3.991, 23.859], [5.412, 3.938, 20.126], [3.891, 9.002, 16.73], [5.229, 2.25, 24.238], [6.658, 6.132, 15.923], [10.726, 3.749, 17.008], [10.756, 7.533, 20.087], [3.999, 2.39, 20.528], [5.486, -0.255, 16.673], [9.786, 2.248, 20.72], [10.593, 4.139, 20.215], [10.519, 0.505, 22.272], [4.073, 9.154, 20.523], [10.523, 7.5, 22.276], [5.276, 7.49, 22.287], [10.476, 9.254, 24.23], [6.523, 4.001, 23.871], [9.109, 5.754, 22.764], [4.414, 6.401, 14.596], [7.994, 7.502, 22.479], [7.672, 2.252, 24.291], [7.669, 9.252, 24.288], [9.237, 9.207, 20.612], [8.414, 5.688, 18.541], [7.16, 7.105, 19.312], [2.745, 0.491, 22.468], [10.477, 5.749, 24.238], [2.99, 6.042, 16.74], [9.107, 2.255, 22.76], [3.862, 9.242, 22.766], [1.225, 9.235, 20.345], [7.898, 9.075, 18.835], [6.802, 4.584, 18.795], [10.521, 4.003, 22.275], [2.75, 7.49, 22.474], [7.994, 4.008, 22.48], [2.746, 3.99, 22.469], [6.811, 0.324, 18.185], [10.479, 2.251, 24.232], [6.525, 7.498, 23.873], [3.862, 2.242, 22.761], [9.36, 3.673, 18.706], [2.382, 3.067, 13.976], [6.594, 8.562, 17.159], [4.44, 7.158, 18.512], [7.782, 8.671, 15.043], [9.498, 0.122, 18.463], [9.006, 6.712, 15.21], [7.622, 2.505, 17.892], [6.624, 9.255, 20.322], [6.218, 4.158, 11.816], [2.499, 1.102, 15.31], [2.064, 2.697, 16.741], [1.528, 3.867, 18.832], [5.489, 0.603, 20.058], [8.578, 4.468, 16.532], [4.616, 7.843, 13.028], [0.459, 7.27, 16.477], [5.915, 6.753, 11.733], [2.706, 9.529, 18.682], [9.547, 9.448, 16.167], [2.56, 5.248, 14.577]]}, "run_times": ["melt and quench of 2 cells with the learned potential PET-MAD, 64 runs (165 atoms): 2,091 to 6,829 s each on 4 vCPUs (AMD EPYC, Intel Xeon).", "r²SCAN relaxation in VASP, 128 runs (165 atoms): 1,042 to 4,880 s each on 16 vCPUs (AMD EPYC, Intel Xeon).", "HSE06 single point in VASP, 4 runs (165 atoms): 1,781 to 2,546 s each on 16 vCPUs (AMD EPYC)."]}